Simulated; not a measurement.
{"formula": "Ru4Al3B2", "space_group": "P4/mmm", "property": "dilute substitutional solute", "of": {"solute": "Hf"}, "method": {"name": "r²SCAN supercell, relaxed in a fixed cell and corrected for its strain", "program": "dft", "known_error": "In pure non-magnetic metals, plain r²SCAN missed 22 measured heats of solution by 0.13 eV on average and up to 0.5, 32 changes of volume by 0.6 Å³ and up to 3.8, with transition metals' the worst, and 18 bindings with a vacancy by 0.07 eV and up to 0.2, and all three heats at saturation were 0.3 to 0.7 eV too high; no compound was checked."}, "notes": ["One atom of Hf took the place of one of Al or Ru or B in a supercell of 72 atoms that repeats every 10.3 Å, and the atoms were relaxed in the fixed cell. Each of six unlike sites was calculated.", "An element's sites are numbered in the order in which the structure lists them."], "structure": {"cell": {"a": 8.484, "c": 2.926}, "sites": [["Ru", "4j", 0.3239, 0.3239, 0], ["Ru", "4l", 0.2551, 0, 0], ["Al", "1b", 0, 0, 0.5], ["Al", "1d", 0.5, 0.5, 0.5], ["Al", "4o", 0.1536, 0.5, 0.5], ["B", "4k", 0.1942, 0.1942, 0.5]], "relaxed_in": "r²SCAN", "starting_structure": "a calculated one from the Materials Project"}, "values": {"replaces": "Al", "site": ["Al", "4o", 0.1536, 0.5, 0.5], "heat_of_solution_from_its_element_eV": -1.7, "chemical_potential_of_the_replaced_atom_for_that_heat_from_its_element_eV": -1.45, "heat_of_solution_at_saturation_eV": 0.51, "change_of_volume_Å3_per_solute_atom": 6.8}, "ground_state": {"method": "r²SCAN", "program": "dft", "energy_above_hull_meV_per_atom": 0, "magnetic_order": "none"}, "notes_on_the_results": {"notes": ["Its heat of solution on Al3 is −1.70 eV, counted from hcp Hf (space group P6_3/mmc), so dissolving it gives off heat. That is for the growth of the host that favours the solute most, with a chemical potential, counted from the element at 0 K, of −1.45 eV for Al, in equilibrium with elemental Ru and solid RuB (structure by analogy). The heat would be −1.32 eV on Al1, −0.72 eV on Al2, 0.04 eV on Ru2, 1.11 eV on Ru1 and 3.98 eV on B, in the growth that favours each. So those differences needn't be site preferences. The Hf prefers the site of Al3 to that of Ru2 by 2.65 eV where the host is grown poorest in Al, the site of Al3 to that of Ru2 by 0.98 eV where it is poorest in Ru, and the site of Al3 to that of Ru2 by 2.63 eV where it is poorest in B. At saturation the heat on Al3 is 0.51 eV, with chemical potentials, counted from the elements at 0 K, of −1.95 eV for Hf and −1.19 eV for Al, in equilibrium with solid RuAl from the Materials Project, solid HfB₂ from the Materials Project and solid Hf₂Ru₅AlB₂ from Alexandria. That heat depends on how stable solid Hf₂Ru₅AlB₂ really is, for which only a predicted structure was used. The higher the heat at saturation, the less dissolves.", "With the Hf on Al3, relaxing moves the nearest atoms: 8 Ru by 0.03 Å outwards on average; 4 Al by 0.02 to 0.14 Å outwards; 2 B by 0.01 Å outwards. The Hf ends 0.04 Å off the site, and as nearest neighbours has 8 Ru at 2.61 to 2.86 Å, 2 B at 2.64 Å and 4 Al at 2.71 to 2.99 Å. By the cell's stress and the host's bulk modulus, each atom of Hf would swell the crystal by 6.8 Å³, or 58% of a mean atom's volume. For the fixed cell's strain, 0.03 eV has been taken off its energy there. This state has no moments, and no run started with one on the solute.", "On Al1 the Hf would change the volume by +6.8 Å³, and has 4 B at 2.42 Å and 8 Ru at 2.67 Å. On Al2 it would change the volume by +9.1 Å³, and has 8 Ru at 2.62 Å and 6 Al at 2.96 Å. On Ru2 it would change the volume by +8.0 Å³, and has 4 B at 2.44 Å, 4 Ru at 2.71 to 2.90 Å and 6 Al at 2.81 to 2.85 Å. On Ru1 it would change the volume by +8.1 Å³, and has 2 B at 2.36 Å, 6 Al at 2.66 to 2.74 Å and 2 Ru at 2.82 Å. On B it would change the volume by +18.6 Å³, and has 6 Ru at 2.42 to 2.50 Å, 3 Al at 2.52 to 2.86 Å and 2 B at 2.85 Å.", "No site between the atoms was calculated. Each cell was relaxed again after the Hf had been pushed 0.3 Å off its place, so that no symmetry could hold it. That gained no more than 0.02 eV. A lower form may still have been missed. Zero-point motion and the entropy of vibrations are left out."]}, "run_times": {"this_property": ["Choice of a supercell: 2 s on 16 vCPUs (AMD EPYC).", "r²SCAN single point, 15 runs: from 11 s (18 atoms, 768 k-points) to 1.9 min (72 atoms, 192 k-points) on 16 vCPUs (AMD EPYC), summing to 15 min.", "r²SCAN relaxation in a fixed cell, 18 runs (72 atoms, 3×3×3 k-mesh): from 19 s (4 steps) to 1.9 min (8 steps) on 16 vCPUs (AMD EPYC), summing to 18 min.", "Together these used 8.7 vCPU-hours.", "Its runs, timed or not, include those on the perfect crystal, but not any shared ones behind its elements' energies and its competing phases."]}}